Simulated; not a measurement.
{"formula": "Cs3CrF7", "space_group": "Pbam", "property": "magnetocrystalline anisotropy and orbital moments", "method": {"name": "r²SCAN with spin–orbit coupling, in the projected form, by second variation, without the spins' canting", "program": "dft", "known_error": "Our tests hardly cover such a crystal, and so don't give its error. r²SCAN has no unique form for spins that can tilt. On 60 random magnets with small cells, in the DFT code but with older PAW data and coarser k-meshes, the spin–orbit part in its multicollinear form, which we trust less, differed from the projected form's by a median of 21%, and had the other sign for 6."}, "notes": ["These values belong to the calculated collinear order, which may well not be the real one, and another order would have others.", "An element's sites are numbered as they come in the structure.", "The remaining notes are on the crystal's structure and ground state.", "In our tests on five chlorides and bromides, the gap in r²SCAN with a U was up to 1.5 eV too narrow. We have tested no fluoride, whose gap may be several eV too narrow.", "r²SCAN+U can choose the wrong magnetic order, or give one to a crystal that really has none.", "With a U, an order of the d orbitals can distort a crystal far more than it really does."], "caution": "Some of these results are doubtful; see the notes after them.", "structure": {"cell": {"a": 8.31, "b": 8.39, "c": 6.26}, "sites": [["Cs", "2a", 0, 0, 0], ["Cs", "4h", 0.1902, 0.3091, 0.5], ["Cr", "2c", 0, 0.5, 0], ["F", "2b", 0, 0, 0.5], ["F", "4g", 0.1528, 0.3431, 0], ["F", "8i", 0.1112, 0.6066, 0.208]], "relaxed_in": "r²SCAN+U (U = 1 eV on Cr)", "starting_structure": "a measured one from the Crystallography Open Database"}, "values": {"anisotropy_constant_MJ_per_m3": 0.012, "anisotropy_energy_meV_per_magnetic_atom": 0.016, "easy_axis": "c", "hard_axis": "b", "direction_is_clear_of_the_known_error": false, "spin_magnetisation_T": 0.11, "orbital_moments_μB": {"spins along c": {"Cr": -0.041}, "spins along a": {"Cr": -0.039}}}, "ground_state": {"method": "r²SCAN+U", "program": "dft", "energy_above_hull_meV_per_atom": 0, "magnetic_order": "ferromagnetic", "kind_of_order_is_decided_in_this_method": false}, "notes_on_the_results": {"notes": ["These values may be far off, even in sign, since it is an insulator whose Cr has 2 of one spin's d orbitals, and none of the other's, over 80% full.", "Spin–orbit coupling is added to the collinear state by second variation. In r²SCAN the spin moments within atomic spheres are Cr 1.61 μB. This calculation leaves out the U, so its moments and gap differ from the ground state's. Without spin–orbit coupling, and on a rough k-mesh, the gap is about 0.9 eV.", "The easiest direction comes out as c. Spins along a cost 0.0163 meV per magnetic atom more, and along b, the hardest, 0.3077. The barrier between the first two is K = 0.0119 MJ/m³. K is less than semilocal functionals usually miss by in an insulator, so which direction is easier isn't settled.", "In meV per magnetic atom, the energy along a less that along c is made of +0.0168 from spin–orbit coupling in second variation and −0.0006 from the dipolar fields between the atoms (without a sample's shape). Half the change in each element's spin–orbit energy is Cs +0.0046, Cr +0.0107, F +0.0013. That splits what two elements cause together equally between them, and would add up to the first part if second order were exact.", "Orbital moments are means over a site's atoms, projected on orthogonalised (Löwdin) atomic orbitals, in second variation, and positive where parallel to the atom's spin.", "The anisotropy field 2|K|/M would be 0.281 T and the hardness 1.15, but no field, magnetic hardness or energy product is given as a value, since K's sign isn't settled.", "The dipolar part is summed over the spin density of the run without spin–orbit coupling. It leaves out each atom's field on itself, taking an atom to be all the points that lie nearest to it. With touching spheres as the atoms, it would be −0.0010 meV per magnetic atom, in place of −0.0006.", "In its projected form, r²SCAN sees the spin density only along the direction that is being tested, so a tilt of the spins away from that direction has no exchange field. Symmetry lets the spins cant when they lie along some of these directions. The projected form leaves out the energy of that canting, which can exceed the whole anisotropy, and reverse its sign. Second variation in the multicollinear form, which includes canting but can also give an ion a false anisotropy, above all one of spin ½, would make the whole energy along a less that along c −0.0030 meV per magnetic atom, in place of +0.0163, and a the easiest direction.", "The finest k-mesh has 432 points, with a smearing of 0.05 eV. The directions are compared by their free energies at that smearing. The PAW data and the cutoff, of 627 eV, are the defaults of the DFT code.", "The anisotropy is for 0 K, and includes the dipolar energy. We haven't tested the orbital moments against measurements. The anisotropy belongs to the distorted crystal, and can be quite different in space group P4/mbm, with which the relaxation began.", "The remaining notes are on the crystal's structure and ground state.", "The crystal's structure is within 0.1 Å of space group P4/mbm.", "The crystal's relaxation began in space group P4/mbm with 22 atoms in the primitive cell, and didn't keep that symmetry.", "The magnetic order is undecided, since the lowest states are too close to rank with confidence."]}, "run_times": {"this_property": ["r²SCAN single point (22 atoms, 54 k-points, spin-polarised): 2.5 min on 4 vCPUs (Intel Xeon).", "NumPy and SciPy, dipolar sum over the spin density: 38 s on 4 vCPUs (Intel Xeon).", "r²SCAN single point with force-theorem magnetic anisotropy, continued from the converged state, 2 runs (22 atoms, 54 k-points, 432-point k-mesh for the non-self-consistent bands, spin-polarised): 7.1 to 8.5 min each on 4 vCPUs (Intel Xeon).", "Together these used 75 vCPU-minutes."]}}